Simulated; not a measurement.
{"formula": "CaZnPb", "space_group": "P6_3mc", "property": "optical response and colour of a metal", "method": {"name": "r²SCAN", "program": "dft", "known_error": "In our tests on 21 metals, its reflectance near 633 nm missed the measured one by 4 percentage points in the median, but by 19 to 28 in copper, TiN and AuAl₂, and in an earlier test by 38 in VN."}, "notes": ["The spectrum is that of independent particles, without local fields or spin–orbit coupling. The free electrons' damping isn't calculated, but taken as 0.1 eV. The transitions between bands are smeared by 0.1 eV, and their lifetimes, which would smooth peaks and dips, are left out.", "A reflectance is a flat surface's at normal incidence, and the colour is that of its mirror reflection in daylight. They and ε are means over polarisations. The film is free-standing and has that mean ε, and the sunlight is AM1.5G. The sphere is far smaller than the wavelength, and a value for a range is a mean over photon energy.", "The lowest plasmon is taken as the first energy at which ε₁ rises through zero with an ε₂ under 2, or under 5 if that zero is sharp. The strongest peak of energy loss can lie far higher. Over 8 eV ε₁ often grazes zero, so the plasmon can be many eV wide, and another zero could have counted. Its energy hasn't been tested against measurement."], "caution": "The crystal's structure or ground state is in some doubt; see the notes after the results.", "values": {"unscreened_plasma_energy_of_free_electrons_eV": 1.62, "least_unscreened_plasma_energy_over_polarisations_eV": 1.18, "polarisation_of_plasmon_and_onset": "across c", "lowest_plasmon_eV": 11.59, "interband_onset_eV": 0.47, "reflectance_percent": {"450 nm": 67, "550 nm": 69, "633 nm": 61, "650 nm": 59}, "permittivity_at_633_nm": {"ε1": 32, "ε2": 42}, "interband_ε2": {"0.5 eV": 1.6, "0.75 eV": 7.9, "1 eV": 14, "1.25 eV": 19, "1.5 eV": 23, "2 eV": 48, "3 eV": 15, "5 eV": 5.1}, "colour_CIELAB": {"L*": 86, "a*": -5, "b*": 1, "C*": 5}, "sunlight_absorbed_by_an_opaque_piece_percent": 43, "daylight_through_a_10_nm_film_percent": 8, "width_of_hyperbolic_range_eV": 0.0, "absorption_of_a_small_sphere_in_water_um2_per_um3": {"400 to 700 nm": 9.1, "700 to 1350 nm": 2.0}, "mean_interband_ε2_from_800_to_2500_nm": 14}, "structure": {"cell": {"a": 4.726, "c": 7.691}, "sites": [["Ca", "2a", 0, 0, 0], ["Zn", "2b", "1/3", "2/3", 0.1861], ["Pb", "2b", "1/3", "2/3", 0.7822]], "relaxed_in": "r²SCAN", "starting_structure": "a calculated one from the Materials Cloud three-dimensional crystals database, as copied in the data set Massive Atomic Diversity"}, "ground_state": {"method": "r²SCAN", "program": "dft", "energy_above_hull_meV_per_atom": 0, "magnetic_order": "none"}, "notes_on_the_results": {"notes": ["The free electrons' plasma energy is 1.62 eV (1.8 across c and 1.2 along c). The plasmon is given for light polarised across c, where the crystal conducts best. That polarisation's ε₁ first rises through zero at 0.33 eV, but with an ε₂ of 8.7 that is too damped to count as a plasmon. The lowest zero that is sharp, or has little loss, is the plasmon at 11.59 eV.", "Up to 8 eV, the mean ε₂ of the transitions between bands has a local peak of 57 at 2.1 eV. For light polarised across c, the ε₂ of the transitions between bands first reaches 1 at 0.47 eV. A clear window, in which it stays under 1 just above the plasmon, is looked for only where the plasmon lies under 5 eV.", "At 633 nm, depending on the polarisation, it reflects 59% across c and 65% along c, a contrast of 6 points.", "The absorption of a small sphere of it in water has no strong, clear peak between 0.5 and 5 eV, but rises to 89 μm² per μm³ by 5 eV. The sphere's plasmon needs ε₁ near −3.5 and a small ε₂.", "From 2.11 eV to 2.23 eV, ε₁ is negative for one polarisation and positive for another. But to count as hyperbolic it has to be larger in size than ε₂ in both, and no such range is 0.05 eV wide. Within that stretch it comes nearest at 2.16 eV, where ε is 9.2 + 52i across c and −12 + 60i along c.", "The remaining notes are on the crystal's structure and ground state.", "Learned potentials relaxed some other structures of this formula and put them higher, and DFT didn't calculate them, so one may still be lower.", "Spin–orbit coupling takes the ground state's density of states at the Fermi level from 0.10 to 0.13 per eV per atom."]}, "run_times": {"this_property": ["r²SCAN single point with independent-particle optics (6 atoms, 486 k-points, 52 empty bands): 15 min on 4 vCPUs (AMD EPYC)."]}}